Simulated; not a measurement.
{"formula": "Bi4FeAl7O18", "space_group": "P2", "property": "relaxed structure and formation energy", "method": {"name": "r²SCAN+U (U = 2.5 eV on Fe)", "program": "dft", "known_error": "On oxides and halides with a U in our tests, it missed measured formation enthalpies by 0.03 eV per atom and volumes by 1% on average. Its competing phases and elements may have used any of our builds. Put on one zero, their energies agreed within 0.13 meV per atom in nine of ten, but about one magnetic run in fifty ended in another state."}, "notes": ["The values with spin–orbit coupling rest on a further run, with no atom moved and the spins started along c. All the others leave it out. In our tests on four compounds of Pb, formation energies lay 0.12 eV per atom below measured enthalpies on average without the coupling, and 0.03 below with it.", "The hull is built from a list of measured and predicted phases of these elements, in the same method. Most of those were relaxed by a learned potential and then loosely by DFT, which in a few left the potential's cell as it was.", "The energies of the metals with a U, and of O₂, F₂ and Cl₂, each have a shift that is fitted to measured formation enthalpies.", "A label such as Bi1 counts that element's sites, in the structure's order.", "The formation energy is relative to rhombohedral Bi, Fe's fitted energy, fcc Al and O₂'s fitted energy.", "Our list of phases has no other structure of this formula, so none was compared.", "Its gap is called direct or indirect in the zone of the magnetic cell, which is twice as large as the crystal's primitive cell and folds its bands.", "In our tests on oxides, the gap in r²SCAN with a U missed measured ones by 0.5 eV on average, and was about as often too wide as too narrow.", "r²SCAN+U can choose the wrong magnetic order, or give one to a crystal that really has none."], "structure": {"cell": {"a": 7.773, "b": 5.755, "c": 8.173, "beta": 90.15}, "sites": [["Bi", "2e", 0.1747, -0.0027, 0.3319], ["Bi", "2e", 0.3289, 0, 0.8295], ["Fe", "1a", 0, 0.2645, 0], ["Al", "1a", 0, 0.7424, 0], ["Al", "1d", 0.5, 0.2627, 0.5], ["Al", "1d", 0.5, 0.7397, 0.5], ["Al", "2e", 0.15, 0.5048, 0.6583], ["Al", "2e", 0.3552, 0.5027, 0.1626], ["O", "1b", 0, 0.5168, 0.5], ["O", "1c", 0.5, 0.4993, 0], ["O", "2e", 0.1283, 0.7484, 0.7934], ["O", "2e", 0.13, 0.2503, 0.7821], ["O", "2e", 0.1416, 0.5141, 0.0906], ["O", "2e", 0.148, 0.99, 0.0678], ["O", "2e", 0.3584, 0.0004, 0.5658], ["O", "2e", 0.3625, 0.5017, 0.584], ["O", "2e", 0.374, 0.2531, 0.2932], ["O", "2e", 0.3784, 0.7501, 0.2939]], "relaxed_in": "r²SCAN+U (U = 2.5 eV on Fe)", "before_relaxation": {"source": "a guess, made by putting other elements into another crystal's structure, and relaxing or resizing it with learned potentials", "space_group": "P2", "cell": {"a": 7.708, "b": 5.725, "c": 8.157, "beta": 90.1}, "sites": [["Bi", "2e", 0.1684, 0, 0.3344], ["Bi", "2e", 0.3318, 0.0011, 0.8315], ["Fe", "1a", 0, 0.2605, 0], ["Al", "1a", 0, 0.743, 0], ["Al", "1d", 0.5, 0.2613, 0.5], ["Al", "1d", 0.5, 0.7401, 0.5], ["Al", "2e", 0.1479, 0.5025, 0.6611], ["Al", "2e", 0.3542, 0.4997, 0.1632], ["O", "1b", 0, 0.4935, 0.5], ["O", "1c", 0.5, 0.4901, 0], ["O", "2e", 0.1227, 0.7534, 0.7896], ["O", "2e", 0.126, 0.2513, 0.7896], ["O", "2e", 0.1409, 0.51, 0.0856], ["O", "2e", 0.146, 0.9962, 0.0678], ["O", "2e", 0.3569, 0.0015, 0.5667], ["O", "2e", 0.3625, 0.5006, 0.5871], ["O", "2e", 0.3743, 0.2508, 0.2936], ["O", "2e", 0.3754, 0.7485, 0.2943]]}}, "values": {"formation_energy_eV_per_atom": -2.599, "energy_above_hull_meV_per_atom": 7, "band_gap_eV": 2.97, "gap_is_direct": true, "least_direct_gap_eV": 2.97, "density_g_per_cm3": 6.22, "volume_Å3_per_atom": 12.19, "magnetic_order": "antiferromagnetic", "kind_of_order_is_decided_in_this_method": true, "net_moment_μB_per_formula_unit": 0.0, "formation_energy_with_spin_orbit_eV_per_atom": -2.54, "band_gap_with_spin_orbit_eV": 2.91, "dimensions_of_bonding": 3, "is_polar": true, "nearest_neighbours_Å": {"Al–O": 1.74, "Fe–O": 1.95, "Bi–O": 2.15}, "neighbours": {"Bi1 and Bi2": "6 O (4 at 2.15 to 2.41 and 2 at 2.88 to 2.94 Å) [more O from 3.37 Å]", "Fe": "6 O (2 at 1.95, 2 at 2.03 and 2 at 2.05 Å) [FeO₆ octahedron, angles 78 to 99°]", "Al1, Al2 and Al3": "6 O at 1.87 to 1.96 Å [AlO₆ octahedron, angles 78 to 98°]", "Al4 and Al5": "4 O at 1.74 to 1.80 Å [AlO₄ tetrahedron, angles 105 to 114°]", "O1 and O2": "2 Al at 1.74 Å (175 to 179° apart)", "O3, O9 and O10": "2 Al at 1.79 to 1.96 Å and 2 Bi (1 at 2.15 to 2.16 and 1 at 2.88 to 2.94 Å)", "O4": "1 Al at 1.79 Å, 1 Fe at 2.05 Å and 2 Bi at 2.15 and 2.93 Å", "O5": "2 Al at 1.76 and 1.87 Å and 1 Fe at 1.95 Å", "O6": "1 Al at 1.91 Å, 1 Fe at 2.03 Å and 2 Bi at 2.17 and 2.41 Å", "O7": "2 Al at 1.94 and 1.95 Å (102° apart) and 2 Bi at 2.17 and 2.38 Å", "O8": "3 Al (1 at 1.76 and 2 at 1.87 Å)"}, "shortest_distances_of_other_pairs_Å": {"Al–Al": 2.74, "Fe–Al": 2.75, "Bi–Al": 3.23, "Bi–Fe": 3.29, "Bi–Bi": 3.85}, "lowest_mixture_of_other_formulas": [{"formula": "Bi2Al4O9", "space_group": "Pbam", "share_of_atoms": 0.875, "formation_energy_eV_per_atom": -2.75, "structure_is_from": "the Materials Project"}, {"formula": "Fe2O3", "space_group": "R-3c", "share_of_atoms": 0.083, "formation_energy_eV_per_atom": -1.703, "structure_is_from": "the Materials Project"}, {"formula": "Bi2O3", "space_group": "P2_1/c", "share_of_atoms": 0.042, "formation_energy_eV_per_atom": -1.373, "structure_is_from": "the Materials Project"}], "energy_above_that_mixture_meV_per_atom": 7}, "notes_on_the_results": {"notes": ["DFT reaches this structure both by itself and after a learned potential has taken the relaxation's first steps. No distortion of lower symmetry was looked for, except any that an order of spins or orbitals brings, so the crystal may be unstable against one.", "Through its 6 O, each Bi shares edges with 2 Bi, 1 Fe and 3 Al, and corners with 2 Bi (Bi–O–Bi 137 to 139°) and 4 Al. Through its 6 O, Fe shares edges with 4 Bi and 2 Al, and corners with 4 Al. Through its 6 O, Al1 shares edges with 4 Bi and 2 Fe, and corners with 4 Al (Al–O–Al 124 to 136°). Through their 6 O, Al2 and Al3 each share edges with 4 Bi and 2 Al, and corners with 4 Al (Al–O–Al 122 to 132°). Through their 4 O, Al4 and Al5 each share corners with 4 Bi, 1 Fe and 4 Al (Al–O–Al 122 to 179°).", "Occupations of the d shells' natural orbitals, out of 1 for each spin, with U = 2.5 eV on Fe: Fe, majority 1.00 × 3, 0.99 × 2 and minority 0.28, 0.24, 0.09 × 2, 0.07."]}, "run_times": {"relaxation_and_ground_state": ["The learned potential PET-OMat, first guess at the structure, which DFT may not use (30 atoms): 15 s on 4 vCPUs (AMD EPYC).", "r²SCAN+U single point, 13 runs (spin-polarised): from 10 s (60 atoms, 8 k-points, light settings) to 48 s (60 atoms, 60 k-points) on 16 vCPUs (AMD EPYC), summing to 4.4 min.", "r²SCAN+U single point, 2 runs (30 atoms, 16 k-points, light settings): 16 s and 22 s (spin-polarised) on 4 vCPUs (AMD EPYC).", "r²SCAN+U relaxation, 3 runs (30 atoms, spin-polarised): from 17 s (16 k-points, 5 steps) to 34 s (24 k-points, 6 steps) on 16 vCPUs (AMD EPYC), summing to 76 s.", "r²SCAN+U search for the lowest filling of the orbitals (30 atoms, 12 k-points, spin-polarised, light settings): 3.6 min on 4 vCPUs (AMD EPYC).", "r²SCAN+U single point with band energies, 3 runs (60 atoms, spin-polarised): from 26 s (8 k-points, bands at 9 k-points) to 2.7 min (60 k-points, bands at 46 k-points) on 16 vCPUs (AMD EPYC), summing to 5.7 min.", "r²SCAN+U+SOC single point with band energies (60 atoms, 8 k-points, bands at 9 k-points): 75 s on 16 vCPUs (AMD EPYC).", "Together these used 3.6 vCPU-hours."]}}